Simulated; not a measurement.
{"material": "amorphous SiO₂/largely crystalline HfO₂ with an oxide layer of 75% Po and 25% Ga", "family": "dipole layers between amorphous silica and largely crystalline hafnia", "design": {"dopant": "Po", "codopant": "Ga", "share": 25}, "added_cations_1e14_per_cm2": {"Ga": 1.81, "Po": 5.44}, "method": "Learned potentials made this structure. NEP89 quenched the two films, and PET-MAD relaxed them, and then, with every mass set to 25 u, melted the middle of the stack at 5000 K, held it at 3200 K for 4.5 ps, cooled it to 1400 K in 9 ps and then to 100 K, and relaxed it. r²SCAN at 500 eV (PAW, Γ point, dipole correction) then relaxed it for up to 12 steps, towards 0.12 eV/Å. Atoms tagged 0 stayed where the potentials put them, and those tagged 2 moved as one body. The undoped stacks' and crystalline oxides' values were calculated beforehand in the DFT code, with the same PAW files. A threshold shift is the vacuum step of a blank, which is the same stack with a layer of HfO₂, less this stack's.", "check_against_measurements": "This method missed its check: for six elements, differences between mean shifts were 0.32 V off, where 0.25 was allowed and predicting no change gives 0.44. That supports a large change's direction, and not its size. The other quantities are unchecked. No measured shift was compared for Ga. No measured shift was compared for Po.", "limits": "There is no silicon channel, gate metal or fixed charge, and the layer was put at the interface by hand. The potentials have no explicit long-range electrostatics. PET-MAD's energies favour large dipoles more than r²SCAN's do, so it probably exaggerates differences between layers. The slab's free faces can set its gap. The melt's height is fixed by an assumed volume for each oxide, which the added thickness mostly repeats.", "note": "This is one small glass. Its step scatters from glass to glass by 0.6 to 1.2 V, depending on the layer, so only the mean of many is a prediction. A state's shares are as the DFT code divides it among the atoms, and another division would give other shares.", "zero_of_the_shifts": "The blank only adds HfO₂ to HfO₂, which should shift nothing, yet its vacuum step lies 0.26 ± 0.05 V from that of the stack with no layer, for an unknown cause. So the zero of these shifts is unsure by about that much, and those from the blank were mostly more negative than the measured ones.", "threshold_shift_of_all_cells_V": {"mean": -0.705, "standard_error": 0.066, "cells": 123, "mean_from_the_stack_with_no_layer": -0.446}, "left_out_of_the_mean_because": "the gap was under 0.2 eV", "r2SCAN": {"vacuum_step_hafnia_less_silica_eV": -0.942, "slab_gap_eV": 0.184, "highest_filled_state_shares": {"O": 0.36, "Si": 0.01, "Hf": 0.01, "Ga": 0.01, "Po": 0.61}, "lowest_empty_state_shares": {"O": 0.45, "Si": 0.02, "Hf": 0.0, "Ga": 0.0, "Po": 0.53}, "threshold_shift_V": -0.288, "largest_force_left_eV_per_angstrom": 1.734, "dopants": {"Ga": {"effective_coordination_number": 4.21, "oxygen_bond_angstrom": 1.896, "share_of_its_oxygens_on_Si": 0.11, "share_of_its_oxygens_on_Hf": 0.56}, "Po": {"effective_coordination_number": 3.16, "oxygen_bond_angstrom": 2.071, "share_of_its_oxygens_on_Si": 0.22, "share_of_its_oxygens_on_Hf": 0.5}}, "Si_O_Si_bridges": 44, "oxygens_on_one_Si": 8, "O_O_bonds": 1}, "structure_from_the_learned_potentials": {"cell_angstrom": [10.5, 10.5, 29.0], "elements": "O Si O O Si Si O O O O O Si O Si O Si O O Si O O O O Si Si O Si O Si O Si O O O Si Si O O Si O O O Si O Si O Si Si Si O O O Si Si O O O Si O O O O O O O Si O O O O O O O O O Hf Hf O O O O O O O O Hf O O O O O O O Hf O O O O O O Hf Hf O O O O Hf O Hf Hf O O O Hf Hf O O O O Hf O O O Hf O Hf O O O Hf Hf Hf O Hf O Hf O Hf Hf Hf Hf O O Hf O Ga Po O O Po Po Po O Po O Ga O O O O O O O O Po O O", "tags": "10000011001001100010110110111100101010111001000100110000111000100000101021221112222212211222121221111221111112211112122111212222222222111122111111111111111111111111111", "positions_angstrom": [[8.341, 9.367, 9.443], [5.124, 1.172, 6.037], [5.323, 3.706, 8.375], [8.865, 1.651, 5.74], [7.66, 2.62, 6.259], [10.136, 1.412, 6.71], [7.884, 1.004, 12.009], [3.579, 1.152, 9.964], [8.237, 4.099, 6.007], [4.528, 6.225, 8.381], [1.413, 8.333, 12.495], [8.641, 9.618, 7.867], [7.549, 8.554, 5.016], [1.372, 2.078, 12.884], [2.545, 2.747, 11.905], [0.167, 6.698, 8.401], [8.772, 8.165, 7.165], [3.753, 8.69, 8.842], [3.049, 10.209, 9.257], [9.89, 0.076, 7.589], [9.992, 4.264, 10.117], [5.89, 1.551, 15.287], [0.75, 8.021, 7.605], [10.33, 5.577, 11.031], [1.208, 9.819, 11.819], [2.434, 0.303, 7.901], [7.108, 8.836, 10.382], [7.589, 8.212, 11.773], [2.772, 2.576, 10.288], [3.304, 4.024, 9.709], [5.025, 7.752, 8.426], [9.002, 6.321, 5.197], [6.256, 2.074, 10.145], [10.246, 2.674, 7.739], [9.412, 1.148, 11.488], [6.013, 2.256, 8.572], [10.139, 10.18, 11.59], [3.163, 4.462, 6.978], [10.307, 2.837, 9.359], [9.251, 9.507, 15.295], [6.089, 10.07, 10.705], [3.552, 1.296, 5.657], [1.809, 5.321, 6.676], [1.785, 0.476, 12.799], [9.44, 5.14, 6.225], [1.423, 5.681, 8.229], [2.34, 0.419, 6.291], [9.05, 5.967, 13.946], [8.935, 7.883, 5.557], [7.305, 10.165, 7.143], [1.99, 9.678, 10.388], [1.374, 5.44, 11.586], [4.047, 4.688, 8.37], [1.264, 8.144, 6.056], [5.156, 1.198, 7.675], [0.493, 4.634, 5.955], [6.197, 7.793, 9.532], [6.365, 1.027, 11.359], [9.309, 1.728, 9.989], [9.471, 5.82, 7.703], [0.996, 1.225, 5.885], [10.416, 8.448, 5.152], [9.462, 5.904, 12.35], [2.024, 6.709, 5.809], [6.22, 2.295, 5.547], [6.49, 9.203, 6.094], [7.465, 2.416, 7.863], [5.609, 8.139, 6.95], [10.339, 6.865, 9.984], [2.268, 9.375, 5.769], [1.303, 2.351, 9.692], [5.518, 10.246, 5.36], [4.47, 4.904, 23.935], [3.773, 1.366, 16.991], [6.954, 10.153, 22.167], [8.429, 3.153, 23.554], [7.844, 5.873, 18.216], [5.501, 8.585, 20.291], [5.988, 8.626, 14.94], [1.704, 3.15, 22.168], [4.472, 8.402, 23.931], [6.951, 3.154, 22.171], [9.676, 3.162, 21.967], [4.472, 1.403, 23.932], [10.081, 6.721, 14.976], [5.839, 4.904, 22.461], [4.429, 10.155, 21.974], [8.425, 1.867, 15.15], [3.162, 7.976, 19.408], [1.704, 6.65, 22.17], [2.03, 1.398, 23.982], [9.724, 1.405, 23.92], [5.916, 4.781, 20.264], [0.591, 4.9, 22.453], [9.914, 2.704, 17.257], [7.284, 8.404, 23.982], [2.029, 4.898, 23.983], [8.088, 9.097, 19.75], [3.294, 5.188, 19.565], [3.132, 1.474, 19.944], [4.297, 10.452, 19.981], [0.594, 8.399, 22.451], [4.426, 6.655, 21.976], [4.609, 6.429, 16.122], [5.038, 10.12, 18.108], [3.418, 2.575, 16.281], [7.264, 3.436, 15.415], [0.984, 0.924, 16.234], [1.351, 3.1, 16.347], [0.594, 1.399, 22.45], [7.285, 1.402, 23.981], [5.788, 1.299, 20.307], [7.14, 5.257, 16.48], [6.736, 8.937, 18.433], [2.559, 3.416, 20.1], [2.03, 8.401, 23.982], [1.606, 3.099, 18.391], [6.953, 6.653, 22.172], [1.707, 10.151, 22.165], [9.805, 7.976, 16.567], [7.749, 7.773, 16.947], [8.514, 1.638, 19.568], [9.722, 4.905, 23.927], [10.107, 3.015, 19.314], [9.724, 8.402, 23.922], [8.43, 6.651, 23.555], [4.424, 3.158, 21.976], [9.677, 6.654, 21.966], [7.282, 4.903, 23.985], [3.175, 3.149, 23.56], [8.43, 10.152, 23.552], [5.841, 1.402, 22.46], [9.68, 10.154, 21.966], [3.176, 10.149, 23.558], [0.507, 8.623, 20.239], [9.267, 0.766, 16.488], [0.442, 1.408, 20.297], [4.684, 6.582, 19.899], [3.176, 6.649, 23.56], [5.842, 8.404, 22.46], [6.861, 2.932, 19.637], [8.423, 4.251, 19.238], [0.742, 4.472, 20.327], [9.652, 10.264, 19.836], [1.481, 2.773, 14.302], [5.79, 1.081, 17.082], [2.298, 10.131, 17.129], [2.942, 9.228, 15.528], [8.599, 4.501, 14.383], [7.56, 9.104, 13.766], [4.428, 2.336, 14.11], [2.695, 6.964, 11.612], [7.433, 0.112, 17.293], [2.77, 6.775, 15.4], [5.735, 3.868, 14.166], [6.371, 6.912, 15.671], [9.682, 6.606, 18.134], [1.963, 4.985, 16.105], [5.336, 1.282, 12.542], [6.154, 6.906, 18.56], [6.419, 2.758, 17.701], [1.323, 7.827, 17.254], [7.703, 6.97, 14.129], [3.528, 6.411, 13.302], [1.318, 6.996, 19.23], [10.043, 9.786, 17.867], [10.345, 2.185, 12.328]]}, "structure_after_r2SCAN": {"cell_angstrom": [10.5, 10.5, 29.0], "elements": "O Si O O Si Si O O O O O Si O Si O Si O O Si O O O O Si Si O Si O Si O Si O O O Si Si O O Si O O O Si O Si O Si Si Si O O O Si Si O O O Si O O O O O O O Si O O O O O O O O O Hf Hf O O O O O O O O Hf O O O O O O O Hf O O O O O O Hf Hf O O O O Hf O Hf Hf O O O Hf Hf O O O O Hf O O O Hf O Hf O O O Hf Hf Hf O Hf O Hf O Hf Hf Hf Hf O O Hf O Ga Po O O Po Po Po O Po O Ga O O O O O O O O Po O O", "tags": "10000011001001100010110110111100101010111001000100110000111000100000101021221112222212211222121221111221111112211112122111212222222222111122111111111111111111111111111", "positions_angstrom": [[8.397, 9.308, 9.433], [5.124, 1.172, 6.037], [5.323, 3.706, 8.375], [8.865, 1.651, 5.74], [7.66, 2.62, 6.259], [10.136, 1.412, 6.71], [7.966, 1.111, 11.995], [3.628, 1.101, 9.942], [8.237, 4.099, 6.007], [4.528, 6.225, 8.381], [1.509, 8.232, 12.47], [8.641, 9.618, 7.867], [7.549, 8.554, 5.016], [1.538, 1.967, 12.862], [2.653, 2.682, 11.873], [0.167, 6.698, 8.401], [8.772, 8.165, 7.165], [3.753, 8.69, 8.842], [3.031, 10.188, 9.259], [9.89, 0.076, 7.589], [10.057, 4.199, 10.005], [6.196, 1.126, 15.157], [0.75, 8.021, 7.605], [10.395, 5.48, 10.95], [1.244, 9.718, 11.832], [2.434, 0.303, 7.901], [7.178, 8.729, 10.381], [7.628, 7.977, 11.702], [2.832, 2.531, 10.268], [3.325, 4.002, 9.697], [5.025, 7.752, 8.426], [9.002, 6.321, 5.197], [6.281, 2.007, 10.12], [10.246, 2.674, 7.739], [9.508, 1.106, 11.525], [6.013, 2.256, 8.572], [10.173, 10.112, 11.668], [3.163, 4.462, 6.978], [10.379, 2.755, 9.351], [10.14, 9.146, 15.384], [6.225, 10.009, 10.684], [3.552, 1.296, 5.657], [1.809, 5.321, 6.676], [1.914, 0.366, 12.758], [9.44, 5.14, 6.225], [1.423, 5.681, 8.229], [2.34, 0.419, 6.291], [9.123, 5.395, 13.836], [8.935, 7.883, 5.557], [7.305, 10.165, 7.143], [1.955, 9.65, 10.35], [1.444, 5.357, 11.455], [4.047, 4.688, 8.37], [1.264, 8.144, 6.056], [5.156, 1.198, 7.675], [0.493, 4.634, 5.955], [6.216, 7.765, 9.49], [6.474, 0.957, 11.343], [9.43, 1.622, 9.992], [9.471, 5.82, 7.703], [0.996, 1.225, 5.885], [10.416, 8.448, 5.152], [9.491, 5.588, 12.245], [2.024, 6.709, 5.809], [6.22, 2.295, 5.547], [6.49, 9.203, 6.094], [7.465, 2.416, 7.863], [5.609, 8.139, 6.95], [10.34, 6.825, 9.976], [2.268, 9.375, 5.769], [1.387, 2.291, 9.63], [5.518, 10.246, 5.36], [4.936, 4.29, 23.833], [4.13, 0.872, 16.91], [7.421, 9.539, 22.065], [8.896, 2.539, 23.452], [8.306, 5.323, 18.193], [5.953, 7.988, 20.177], [6.225, 8.047, 14.955], [2.171, 2.536, 22.066], [4.938, 7.788, 23.83], [7.418, 2.54, 22.07], [10.143, 2.548, 21.865], [4.939, 0.789, 23.83], [10.202, 6.179, 14.81], [6.306, 4.29, 22.36], [4.896, 9.541, 21.873], [8.815, 1.278, 15.072], [3.586, 7.253, 19.196], [2.171, 6.036, 22.069], [2.496, 0.784, 23.88], [10.191, 0.791, 23.818], [6.399, 4.2, 20.179], [1.057, 4.286, 22.352], [10.28, 2.306, 17.188], [7.75, 7.79, 23.881], [2.495, 4.284, 23.882], [8.555, 8.479, 19.507], [3.799, 4.478, 19.516], [3.589, 0.834, 19.843], [4.804, 9.851, 19.856], [1.06, 7.785, 22.349], [4.892, 6.041, 21.874], [5.048, 5.737, 16.045], [5.457, 9.568, 17.968], [3.752, 2.13, 16.299], [7.78, 2.934, 15.275], [1.439, 0.602, 16.11], [1.677, 2.728, 16.335], [1.061, 0.785, 22.348], [7.751, 0.788, 23.88], [6.258, 0.693, 20.232], [7.743, 4.564, 16.516], [7.156, 8.348, 18.232], [2.998, 2.763, 20.022], [2.496, 7.787, 23.88], [1.984, 2.486, 18.358], [7.42, 6.039, 22.07], [2.173, 9.537, 22.063], [10.179, 7.434, 16.315], [8.194, 7.198, 16.812], [8.958, 1.045, 19.477], [10.189, 4.292, 23.826], [10.527, 2.453, 19.275], [10.191, 7.788, 23.821], [8.897, 6.037, 23.453], [4.891, 2.544, 21.875], [10.144, 6.04, 21.864], [7.749, 4.289, 23.883], [3.641, 2.535, 23.459], [8.897, 9.538, 23.45], [6.308, 0.788, 22.358], [10.147, 9.54, 21.864], [3.643, 9.535, 23.456], [0.95, 7.989, 20.148], [9.729, 0.261, 16.429], [0.9, 0.836, 20.239], [5.105, 5.97, 19.766], [3.643, 6.035, 23.459], [6.309, 7.79, 22.358], [7.289, 2.355, 19.538], [8.861, 3.682, 19.219], [1.183, 3.905, 20.254], [10.063, 9.712, 19.767], [1.743, 2.595, 14.297], [6.204, 0.504, 16.915], [2.575, 9.736, 17.055], [3.175, 8.772, 15.478], [9.164, 3.811, 14.198], [7.655, 8.828, 13.695], [4.788, 2.098, 14.174], [2.813, 6.896, 11.661], [7.858, -0.485, 17.111], [3.203, 6.351, 15.495], [6.15, 3.506, 14.166], [6.753, 6.336, 15.498], [10.128, 6.104, 18.093], [2.293, 4.637, 16.236], [5.33, 1.221, 12.415], [6.561, 6.316, 18.419], [6.802, 2.113, 17.675], [1.683, 7.311, 17.167], [7.637, 5.908, 14.027], [3.496, 6.114, 13.318], [1.66, 6.404, 19.056], [10.705, 9.48, 17.905], [10.514, 2.117, 12.302]]}, "run_times": ["melt and quench of 2 cells with the learned potential PET-MAD, 64 runs (167 atoms): 2,151 to 11,276 s each on 4 vCPUs (AMD EPYC, Intel Xeon).", "r²SCAN relaxation, 127 runs (167 atoms): 520 to 3,984 s each on 16 vCPUs (AMD EPYC, Intel Xeon).", "HSE06 single point, 4 runs (167 atoms): 663 to 1,108 s each on 16 vCPUs (AMD EPYC, Intel Xeon)."]}